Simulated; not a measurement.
{"formula": "La2Pt6AlB", "space_group": "I4mm", "property": "orbital make-up of the electronic states", "method": {"name": "r²SCAN, with Löwdin's projections of the states", "program": "our DFT code", "known_error": "In our tests on 61 crystals, our DFT code and VASP agreed within 0.05 eV on a centre and 1 point on a share nine times in ten, but another choice of orbitals often changes a share by 10 to 60% of itself, and typically moves a centre by 0.1 eV, or by 0.3 for an early metal's d and 0.7 for a metal's p."}, "notes": ["Our DFT code projects the states on free atoms' orbitals, made orthogonal by Löwdin's method, and our own script averages over energy, so counts and shares are approximate.", "A shell's centre is the mean energy of the middle 80% of its filled states, over all its element's atoms, and its marks are the means around their 10% and 90% points. Its count includes its share of the bonds, so a formally empty shell has one too.", "Energies are from the Fermi level, and states are counted down to −12 eV, or −17 for La 5d, Al 3p and B 2p. A shell may have gaps between its marks, so its centre is a mean and needn't be a level. Weight in a distant band can pull a mark far out, and the centre too.", "Densities of states are of both spins, and are converged to about 5%, except beside narrow peaks and in dips. Those at the Fermi level are averaged over about 0.1 eV, so beside a steep edge they take in its tail.", "The rest of the states lies in shells that aren't named, such as most elements' outer s, or in no orbital, as between the atoms. Most metals' empty p shells aren't projected on, so their neighbours' counts and shares take in part of that weight.", "The d shell of La is wide enough to take in part of the neighbours' states, so its weight in the filled states and at the Fermi level can be too high.", "The f shell of La is empty in the free atom, so its count is mixed in from other states, and its weight in the filled states and at the Fermi level depends much on the projection.", "These states are calculated without spin–orbit coupling, which would split Pt 5d."], "values": {"filled_shells": {"La 5d": {"electrons_per_atom": 2.0, "centre_eV": -3.56, "lower_mark_eV": -6.4, "upper_mark_eV": -1.0}, "La 4f": {"electrons_per_atom": 0.2, "centre_eV": -2.56, "lower_mark_eV": -4.9, "upper_mark_eV": -0.7}, "Pt 5d": {"electrons_per_atom": 9.0, "centre_eV": -3.59, "lower_mark_eV": -5.6, "upper_mark_eV": -1.8}, "Al 3p": {"electrons_per_atom": 2.2, "centre_eV": -3.74, "lower_mark_eV": -6.6, "upper_mark_eV": -1.0}, "B 2p": {"electrons_per_atom": 2.4, "centre_eV": -4.45, "lower_mark_eV": -6.8, "upper_mark_eV": -1.1}}, "states_at_the_fermi_level_per_eV_per_atom": 0.15, "mean_states_per_eV_per_atom_in_ranges_from_the_fermi_level": {"−1.5 to 0 eV": 0.32, "−0.3 to 0 eV": 0.14, "0 to 0.3 eV": 0.21, "0 to 1.5 eV": 0.51}, "shares_at_the_fermi_level_percent": {"La 5d": 28, "Pt 5d": 24, "B 2p": 10, "Al 3p": 6, "La 4f": 3, "the rest": 29}, "states_at_the_fermi_level_per_eV_per_atom_of_its_element": {"La 5d": 0.21, "La 4f": 0.023, "Pt 5d": 0.059, "Al 3p": 0.087, "B 2p": 0.15}}, "structure": {"cell": {"a": 5.866, "c": 10.568}, "sites": [["La", "4b", 0, 0.5, 0], ["Pt", "2a", 0, 0, 0.0574], ["Pt", "2a", 0, 0, 0.5659], ["Pt", "8c", 0.2364, 0.2364, 0.7501], ["Al", "2a", 0, 0, 0.3449], ["B", "2a", 0, 0, 0.8555]], "relaxed_in": "r²SCAN", "starting_structure": "a calculated one from the Alexandria database"}, "ground_state": {"method": "r²SCAN", "program": "our DFT code", "energy_above_hull_meV_per_atom": 42, "magnetic_order": "none"}, "notes_on_the_results": {"notes": ["Within 1.5 eV of the Fermi level the density of states, per eV and atom and averaged over about 0.1 eV, is highest (0.79) at +1.25 eV. Within 1.5 eV of the Fermi level it is lowest (0.14) at −0.15 eV."]}, "run_times": {"this_property": ["Our DFT code, r²SCAN single point with density of states (10 atoms, 7×7×7 k-mesh, 13×13×13 k-mesh for the density of states): 37 s on 16 vCPUs (AMD EPYC)."]}}